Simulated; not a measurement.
{"formula": "LaCu5Ga2", "space_group": "Immm", "property": "Bader charges", "method": {"name": "r²SCAN, with Bader's analysis of the density", "program": "our DFT code", "known_error": "In our tests on over 100 crystals, our DFT code's and VASP's mean charges of an element differed by 0.01 e in the median, and by about 0.3 e at most, in perchlorates, where our DFT code's match a calculation with all the electrons."}, "notes": ["Sites are numbered by element in the order of the structure's list, and are given only where an element's atoms differ by 0.05 e or more.", "A Bader charge is not an oxidation state: in a salt it's usually smaller, and in an alloy it also counts how the atoms share the space.", "Our own script averages the atoms' charges, and gives any maximum of the density on a bond between two like atoms of a non-metal or metalloid to those atoms.", "Electrons between the atoms, as in an electride, count as an atom's unless the density has a maximum there."], "values": {"mean_charges_e": {"La": 1.54, "Cu": -0.26, "Ga": -0.12}, "charges_of_unlike_sites_e": {"Cu1": -0.2, "Cu2": -0.27}, "mean_basin_volumes_Å3": {"La": 21.6, "Cu": 14.9, "Ga": 16.4}}, "structure": {"cell": {"a": 3.994, "b": 6.708, "c": 9.614}, "sites": [["La", "2a", 0, 0, 0], ["Cu", "2d", 0.5, 0, 0.5], ["Cu", "8l", 0, 0.1785, 0.367], ["Ga", "4j", 0.5, 0, 0.2529]], "relaxed_in": "r²SCAN", "starting_structure": "a calculated one from the Alexandria database"}, "ground_state": {"method": "r²SCAN", "program": "our DFT code", "energy_above_hull_meV_per_atom": 103, "magnetic_order": "none"}, "run_times": {"this_property": ["Our DFT code, r²SCAN single point with Bader charges (8 atoms, 675 k-points): 44 s on 4 vCPUs (Intel Xeon)."]}}